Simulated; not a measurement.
{"formula": "Ac2Fe3CoSi4", "space_group": "P-4m2", "property": "electric field gradients and quadrupole couplings", "method": {"name": "r²SCAN", "program": "dft", "known_error": "In our tests on 74 crystals, none a known magnet or with a U, 83 quadrupole couplings lay typically 10% from the measured ones, but small ones can be far off, and in four salts with nearly degenerate d orbitals Fe's Mössbauer splittings were mostly 1.6 to 3 times too large."}, "notes": ["The gradients are for atoms at rest. Vzz is the tensor's principal value of largest size. A coupling is the size of eQVzz/h, for the isotope's tabulated quadrupole moment Q (Stone, IAEA, INDC(NDS)-0833, 2021). A site's number counts its element's sites in the structure's order.", "We haven't compared a gradient at Ac with measurement, so the known error doesn't cover it.", "The gradients are those of the magnetic state, whose order, uneven filling of the orbitals or slight distortion can give a site a gradient or an asymmetry that the structure's symmetry forbids. Where it makes a site's atoms differ, the largest is given. An NQR line leaves out the hyperfine field of that order, which would split it.", "The values leave out spin–orbit coupling.", "The remaining notes are on the crystal's structure and ground state.", "r²SCAN puts the magnetic metals Cr, Fe and Co too low in energy beside many of their compounds, so one that has been made can seem unstable, most of all where that element is among its competing phases.", "r²SCAN can give a metal moments that are too large, or that the real one lacks, and can choose the wrong order."], "caution": "The crystal's structure or ground state is in some doubt; see the notes after the results.", "structure": {"cell": {"a": 4.146, "c": 10.55}, "sites": [["Ac", "2g", 0, 0.5, 0.2507], ["Fe", "1a", 0, 0, 0], ["Fe", "1b", 0.5, 0.5, 0], ["Fe", "1c", 0.5, 0.5, 0.5], ["Co", "1d", 0, 0, 0.5], ["Si", "2g", 0, 0.5, 0.5994], ["Si", "2g", 0, 0.5, 0.8943]], "relaxed_in": "r²SCAN", "starting_structure": "a guess, made by putting other elements into another crystal's structure, and relaxing or resizing it with learned potentials"}, "values": {"sites": {"Ac": {"Vzz_1e21_V_per_m2": -23.0, "asymmetry": 0.1}, "Fe1": {"Vzz_1e21_V_per_m2": -1.45, "asymmetry": 0.17}, "Fe2": {"Vzz_1e21_V_per_m2": -1.53, "asymmetry": 0.02}, "Fe3": {"Vzz_1e21_V_per_m2": -3.07, "asymmetry": 0.08}, "Co": {"Vzz_1e21_V_per_m2": 1.07, "asymmetry": 0.75, "Vzz_axis": "at right angles to c", "isotope": "59Co", "quadrupole_coupling_size_MHz": 10.9, "highest_NQR_line_MHz": 2.19}, "Si1": {"Vzz_1e21_V_per_m2": 4.1, "asymmetry": 0.34}, "Si2": {"Vzz_1e21_V_per_m2": 4.11, "asymmetry": 0.15}}}, "ground_state": {"method": "r²SCAN", "program": "dft", "energy_above_hull_meV_per_atom": 42, "magnetic_order": "antiferromagnetic"}, "notes_on_the_results": {"notes": ["By Löwdin's projections, Co's d orbitals hold 7.90 electrons, and dxy + dx²−y² − (dxz + dyz)/2 − dz² is +0.08, with z along the axis of Vzz. These counts move charge from anions to cations, so they compare only between sites with like neighbours, and to about 0.03 electron. A positive imbalance makes Vzz more positive, but uneven p orbitals, which aren't counted, often outweigh it.", "At Ac, Fe1, Fe2, Fe3, Si1 and Si2, a coarser mesh of k-points may change the gradient by up to a quarter, or by 0.04 × 10²¹ V/m² where it is small.", "The remaining notes are on the crystal's structure and ground state.", "In its magnetic order, a distortion strains the crystal by up to 0.5%, which is averaged out in the structure that is given."]}, "run_times": {"this_property": ["r²SCAN single point with electric field gradients, 2 runs (20 atoms, spin-polarised): 91 s (280 k-points) and 3.2 min (540 k-points) on 16 vCPUs (Intel Xeon).", "r²SCAN single point (20 atoms, 288 k-points, spin-polarised): 2.5 min on 16 vCPUs (Intel Xeon).", "Together these used 1.9 vCPU-hours."]}}